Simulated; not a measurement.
{"formula": "Ce2Tc3Cu", "space_group": "C2/m", "property": "Bader charges", "method": {"name": "r²SCAN, with Bader's analysis of the density", "program": "our DFT code", "known_error": "In our tests on over 100 crystals, our DFT code's and VASP's mean charges of an element differed by 0.01 e in the median, and by about 0.3 e at most, in perchlorates, where our DFT code's match a calculation with all the electrons."}, "notes": ["A Bader charge is not an oxidation state: in a salt it's usually smaller, and in an alloy it also counts how the atoms share the space.", "Our own script averages the atoms' charges, and gives any maximum of the density on a bond between two like atoms of a non-metal or metalloid to those atoms.", "Electrons between the atoms, as in an electride, count as an atom's unless the density has a maximum there.", "The remaining notes are on the crystal's structure and ground state.", "r²SCAN leaves the 4f electron of trivalent Ce at the Fermi level, which can make an insulator a metal. A partly filled 4f shell has several states in r²SCAN, and a calculation can end in one that is up to 0.1 eV per atom above the lowest."], "values": {"mean_charges_e": {"Ce": 1.12, "Tc": -0.57, "Cu": -0.53}, "mean_basin_volumes_Å3": {"Ce": 18.9, "Tc": 18.3, "Cu": 14.7}}, "structure": {"cell": {"a": 8.593, "b": 5.53, "c": 5.459, "beta": 124.15}, "sites": [["Ce", "4i", 0.387, 0, 0.634], ["Tc", "2a", 0, 0, 0], ["Tc", "4e", 0.25, 0.25, 0], ["Cu", "2c", 0, 0, 0.5]], "relaxed_in": "r²SCAN", "starting_structure": "a calculated one from the Alexandria database"}, "ground_state": {"method": "r²SCAN", "program": "our DFT code", "energy_above_hull_meV_per_atom": 0, "magnetic_order": "none"}, "run_times": {"this_property": ["Our DFT code, r²SCAN single point with Bader charges (6 atoms, 810 k-points): 2.9 min on 4 vCPUs (Intel Xeon)."]}}